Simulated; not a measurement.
{"formula": "CaMg3Ag4", "space_group": "P4/mmm", "property": "Bader charges", "method": {"name": "r²SCAN, with Bader's analysis of the density", "program": "our DFT code", "known_error": "In our tests on over 100 crystals, our DFT code's and VASP's mean charges of an element differed by 0.01 e in the median, and by about 0.3 e at most, in perchlorates, where our DFT code's match a calculation with all the electrons."}, "notes": ["Sites are numbered by element in the order of the structure's list, and are given only where an element's atoms differ by 0.05 e or more.", "A Bader charge is not an oxidation state: in a salt it's usually smaller, and in an alloy it also counts how the atoms share the space.", "Our own script averages the atoms' charges, and gives any maximum of the density on a bond between two like atoms of a non-metal or metalloid to those atoms.", "Electrons between the atoms, as in an electride, count as an atom's unless the density has a maximum there."], "structure": {"cell": {"a": 4.824, "c": 6.837}, "sites": [["Ca", "1a", 0, 0, 0], ["Mg", "1b", 0, 0, 0.5], ["Mg", "1c", 0.5, 0.5, 0], ["Mg", "1d", 0.5, 0.5, 0.5], ["Ag", "4i", 0, 0.5, 0.2742]], "relaxed_in": "r²SCAN", "starting_structure": "a calculated one from the Alexandria database"}, "values": {"mean_charges_e": {"Ca": 1.35, "Mg": 1.5, "Ag": -1.46}, "charges_of_unlike_sites_e": {"Mg1": 1.51, "Mg2": 1.43, "Mg3": 1.56}, "mean_basin_volumes_Å3": {"Ca": 13.4, "Mg": 7.1, "Ag": 31.1}}, "ground_state": {"method": "r²SCAN", "program": "our DFT code", "energy_above_hull_meV_per_atom": 42, "magnetic_order": "none"}, "run_times": {"this_property": ["Our DFT code, r²SCAN single point with Bader charges (8 atoms, 500 k-points): 12 s on 4 vCPUs (AMD EPYC)."]}}